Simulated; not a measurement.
{"material": "ReB₂ on c-BN(110)", "family": "contacts to nitride semiconductors", "design": {"semiconductor": "c-BN", "face": "(110)", "contact": "ReB2"}, "name": "ReB₂ on c-BN(110)", "semiconductor": "c-BN", "semiconductor_face": "(110)", "contact": "ReB2", "contact_structure": "relaxed from COD 2310090", "contact_space_group": "P6_3/mmc", "spin": "none, so any magnetic order is left out", "terminating_element": null, "segregated_element": null, "method": "Periodic cells of alternating semiconductor and contact, each with two interfaces and its own orientation of the contact, which takes the strain. The learned potential PET-MAD chose each cell's endings and arrangement. Our DFT code then relaxed all but the semiconductor's middle in r²SCAN (PAW, 480 eV). A barrier joins r²SCAN's Fermi level to the bulk's HSE06 band edges through the electrostatic potential in that middle, with spin–orbit coupling in the valence edge. It and the interface energy are means of the cell's two interfaces. The interface energy is against the bulk semiconductor and the strained contact, whose strain energy is the learned potential's, at the chemical potentials given, which are in the middle of any range that is left free, and against the pure element for any added atoms. That with no reservoir has each cell at the potentials that favour it least, of those that the two crystals allow. A relaxation has settled once its forces are under 0.12 eV/Å and the next step promises under 0.03 eV, or once they are under 0.35 eV/Å and two steps have gained under 0.03 eV.", "check_against_measurements": {"summary": "This method failed its comparison with measurements on such contacts. Against published electron barriers of 13 contacts on GaN and AlN, it was 1.16 eV off (root mean square), though studies of n-type and p-type layers differ by more than that among themselves. Within one study, the difference between two contacts was 1.00 eV off, which is worse than the 0.42 eV of predicting none. AlGaN₂, BN, most compounds and interface energies are unchecked. That comparison came before the search was made to favour stoichiometric faces, and a rerun of most of its cases was still worse than predicting none. The calculated gaps of GaN and AlN are 3.15 and 5.61 eV, against a measured 3.43 (Liu et al., MRS Proceedings) and 6.02 (Physical Review B 82, 075208, 2010). So these values are this method's, and aren't known to be a real contact's.", "properties": {}}, "notes": ["with one cell, the barrier is that of the arrangement found, and another search could give a different one", "every interface is clean and at 0 K; the search lets the outer 3 to 4 Å of each crystal mix, which for a reactive metal can take up most or all of the contact, as that may be only 11 Å thick", "the search is short and can miss the lowest arrangement, and the barriers have no image lowering or band bending", "the k-mesh is shifted to leave out the zone's centre, so states at a band's very edge aren't sampled; a negative barrier means that the Fermi level lies in the band, and its size is rough", "VASP supplied the band edges' small steps from the k-mesh to the true extrema, and the spin–orbit shift", "in choosing the cells, any more or less N than a stoichiometric face has was priced at whichever end of the semiconductor's range of chemical potentials favours it least"], "electron_barrier_eV": 3.09, "hole_barrier_eV": 2.69, "hse06_band_gap_eV": 5.78, "interface_energy_J_per_m2": 4.81, "interface_energy_with_no_reservoir_J_per_m2": 5.56, "values_are": "means over the cells", "cells_without_a_result": 0, "barrier_standard_error_eV": 0.27, "barrier_standard_error_is": "from the 0.27 eV by which such a contact's cells usually scatter", "chemical_potentials_against_the_elements_eV": {"B": -0.34, "N": -2.3, "Re": -0.69}, "cells": [{"contact_face": "(0001)", "contact_strains_percent": [1.6, -0.4], "area_angstrom2": 36.9, "formula": "B90N60Re20", "electron_barrier_eV": 3.09, "hole_barrier_eV": 2.69, "interface_energy_J_per_m2": 4.81, "k_mesh": [6, 4, 1], "largest_force_eV_per_angstrom": 0.209, "relaxation_settled": true, "thickest_mixed_layer_angstrom": 0.0, "contact_atoms": 50, "contact_atoms_over_3.6_angstrom_from_the_semiconductors": 34, "structure_from_the_learned_potential": {"lattice_angstrom": [[-5.11, 0.0, 0.0], [-2.555, -7.227, 0.0], [0.877, 2.918, 32.847]], "species": ["B", "B", "B", "B", "B", "B", "B", "B", "B", "B", "Re", "Re", "Re", "Re", "Re", "N", "B", "N", "B", "B", "B", "N", "N", "N", "B", "B", "N", "N", "N", "B", "B", "N", "N", "N", "B", "B", "B", "B", "N", "B", "B", "B", "N", "N", "B", "N", "N", "B", "B", "N", "B", "N", "N", "B", "N", "N", "N", "N", "N", "B", "B", "B", "B", "N", "N", "N", "N", "B", "B", "B", "B", "N", "N", "N", "N", "B", "B", "B", "B", "N", "N", "N", "N", "B", "B", "B", "B", "N", "N", "N", "N", "B", "B", "B", "B", "N", "N", "N", "N", "B", "B", "B", "B", "N", "B", "N", "B", "N", "N", "B", "B", "N", "N", "N", "B", "N", "B", "B", "B", "B", "B", "N", "B", "N", "B", "N", "N", "N", "N", "B", "N", "B", "B", "B", "N", "Re", "Re", "Re", "Re", "Re", "B", "B", "B", "B", "B", "B", "B", "B", "B", "B", "Re", "Re", "Re", "Re", "Re", "B", "B", "B", "B", "B", "B", "B", "B", "B", "B", "Re", "Re", "Re", "Re", "Re"], "cartesian_positions_angstrom": [[-5.12, -0.79, -13.727], [-5.114, -3.687, -13.684], [-2.557, -2.241, -13.684], [-2.561, -5.128, -13.674], [-5.115, -6.567, -13.66], [-3.438, -0.783, -12.965], [-0.846, -2.251, -12.958], [-3.417, -6.568, -12.934], [-3.416, -3.664, -12.931], [-5.968, -5.141, -12.914], [-5.116, -0.808, -11.575], [-5.085, -3.687, -11.512], [-2.581, -2.14, -11.491], [-2.557, -5.09, -11.469], [-5.127, -6.659, -11.447], [-2.556, -0.921, -9.6], [-1.267, -1.742, -9.518], [-5.108, -4.52, -9.512], [-6.372, -5.372, -9.51], [-3.841, -1.748, -9.503], [-3.846, -5.374, -9.493], [-5.106, -0.945, -9.48], [-2.557, -4.61, -9.455], [-1.286, -2.728, -8.318], [-2.558, -3.609, -8.313], [-5.108, -3.6, -8.296], [-6.372, -6.357, -8.307], [-3.829, -2.724, -8.306], [-3.841, -6.361, -8.3], [-5.109, -7.23, -8.286], [-2.549, -7.223, -8.292], [-2.554, -0.912, -7.023], [-5.11, -4.51, -7.014], [-2.554, -4.524, -7.02], [-1.278, -1.811, -7.013], [-3.836, -5.42, -7.01], [-6.38, -5.421, -7.016], [-3.832, -1.806, -7.004], [-5.113, -0.907, -7.014], [-5.112, -7.229, -5.738], [-5.112, -3.615, -5.737], [-2.556, -3.623, -5.74], [-3.833, -2.716, -5.739], [-3.837, -6.327, -5.744], [-2.555, -7.232, -5.737], [-1.283, -2.714, -5.74], [-6.387, -6.322, -5.743], [-3.828, -1.804, -4.462], [-1.278, -1.806, -4.462], [-2.553, -0.906, -4.47], [-3.827, -5.423, -4.464], [-5.106, -4.525, -4.469], [-2.55, -4.525, -4.467], [-6.382, -5.423, -4.461], [-5.11, -0.91, -4.467], [-6.387, -6.323, -3.194], [-3.832, -6.323, -3.194], [-3.832, -2.71, -3.194], [-1.278, -2.71, -3.194], [-5.11, -3.613, -3.194], [-2.555, -3.613, -3.194], [-2.555, 0.0, -3.194], [0.0, 0.0, -3.194], [-5.11, -4.517, -1.916], [-2.555, -4.517, -1.916], [-2.555, -0.903, -1.916], [-5.11, -0.903, -1.916], [-3.832, -1.807, -1.916], [-1.278, -1.807, -1.916], [-3.832, -5.42, -1.916], [-6.387, -5.42, -1.916], [-3.832, -2.71, -0.639], [-1.278, -2.71, -0.639], [-3.832, -6.323, -0.639], [-6.387, -6.323, -0.639], [-2.555, 0.0, -0.639], [0.0, 0.0, -0.639], [-2.555, -3.613, -0.639], [-5.11, -3.613, -0.639], [-2.555, -0.903, 0.639], [-5.11, -0.903, 0.639], [-2.555, -4.517, 0.639], [-5.11, -4.517, 0.639], [-3.832, -5.42, 0.639], [-6.387, -5.42, 0.639], [-1.278, -1.807, 0.639], [-3.832, -1.807, 0.639], [-3.832, -6.323, 1.916], [-6.387, -6.323, 1.916], [-1.278, -2.71, 1.916], [-3.832, -2.71, 1.916], [-2.555, -3.613, 1.916], [-5.11, -3.613, 1.916], [0.0, 0.0, 1.916], [-2.555, 0.0, 1.916], [-2.555, -4.517, 3.194], [-5.11, -4.517, 3.194], [-5.11, -0.903, 3.194], [-2.555, -0.903, 3.194], [-1.278, -1.807, 3.194], [-3.832, -1.807, 3.194], [-6.387, -5.42, 3.194], [-3.832, -5.42, 3.194], [-3.835, -6.336, 4.471], [-5.113, -7.232, 4.458], [-3.837, -2.725, 4.469], [-2.56, -3.622, 4.464], [-6.39, -6.334, 4.469], [-1.285, -2.726, 4.469], [-2.556, -7.231, 4.463], [-5.114, -3.618, 4.46], [-2.557, -0.907, 5.727], [-5.106, -4.52, 5.731], [-2.554, -4.518, 5.739], [-3.829, -5.425, 5.732], [-5.112, -0.913, 5.747], [-3.832, -1.81, 5.73], [-6.384, -5.423, 5.735], [-1.281, -1.811, 5.732], [-2.55, -7.219, 7.011], [-5.111, -7.217, 7.006], [-3.821, -6.357, 7.026], [-2.557, -3.598, 7.019], [-6.398, -6.354, 7.025], [-5.112, -3.607, 7.029], [-3.841, -2.722, 7.033], [-1.273, -2.722, 7.038], [-5.108, -4.598, 8.177], [-2.558, -0.938, 8.199], [-3.821, -5.363, 8.215], [-2.56, -4.509, 8.24], [-3.824, -1.745, 8.23], [-6.404, -5.363, 8.231], [-1.283, -1.735, 8.239], [-5.105, -0.91, 8.324], [-2.524, -6.631, 10.176], [-5.097, -5.065, 10.195], [-5.078, -2.115, 10.212], [-2.567, -3.664, 10.235], [-2.536, -0.771, 10.303], [-6.795, -5.11, 11.639], [-4.236, -3.634, 11.653], [-4.237, -6.539, 11.66], [-1.7, -2.22, 11.682], [-4.214, -0.754, 11.688], [-2.541, -6.539, 12.383], [-5.095, -5.099, 12.399], [-5.099, -2.213, 12.404], [-2.544, -3.658, 12.407], [-2.537, -0.763, 12.451], [-6.799, -5.103, 13.903], [-4.242, -3.654, 13.914], [-1.682, -2.215, 13.929], [-4.246, -0.764, 13.922], [-4.234, -6.541, 13.916], [-5.098, -5.1, 15.418], [-2.544, -3.656, 15.425], [-5.097, -2.211, 15.432], [-2.542, -0.765, 15.428], [-2.543, -6.546, 15.42], [-6.793, -5.101, 16.138], [-4.237, -3.656, 16.144], [-1.681, -2.212, 16.154], [-4.236, -0.767, 16.148], [-4.238, -6.547, 16.142], [-5.087, -5.099, 17.65], [-2.545, -3.652, 17.657], [-5.089, -2.214, 17.67], [-2.536, -0.765, 17.66], [-2.541, -6.552, 17.646]]}, "structure_relaxed_in_r2scan": {"lattice_angstrom": [[-5.11, 0.0, 0.0], [-2.555, -7.227, 0.0], [0.906, 2.892, 32.913]], "species": ["B", "B", "B", "B", "B", "B", "B", "B", "B", "B", "Re", "Re", "Re", "Re", "Re", "N", "B", "N", "B", "B", "B", "N", "N", "N", "B", "B", "N", "N", "N", "B", "B", "N", "N", "N", "B", "B", "B", "B", "N", "B", "B", "B", "N", "N", "B", "N", "N", "B", "B", "N", "B", "N", "N", "B", "N", "N", "N", "N", "N", "B", "B", "B", "B", "N", "N", "N", "N", "B", "B", "B", "B", "N", "N", "N", "N", "B", "B", "B", "B", "N", "N", "N", "N", "B", "B", "B", "B", "N", "N", "N", "N", "B", "B", "B", "B", "N", "N", "N", "N", "B", "B", "B", "B", "N", "B", "N", "B", "N", "N", "B", "B", "N", "N", "N", "B", "N", "B", "B", "B", "B", "B", "N", "B", "N", "B", "N", "N", "N", "N", "B", "N", "B", "B", "B", "N", "Re", "Re", "Re", "Re", "Re", "B", "B", "B", "B", "B", "B", "B", "B", "B", "B", "Re", "Re", "Re", "Re", "Re", "B", "B", "B", "B", "B", "B", "B", "B", "B", "B", "Re", "Re", "Re", "Re", "Re"], "cartesian_positions_angstrom": [[-5.146, -0.718, -13.759], [-5.121, -3.616, -13.701], [-2.57, -2.178, -13.709], [-2.571, -5.053, -13.702], [-5.127, -6.492, -13.69], [-3.477, -0.719, -13.02], [-0.862, -2.184, -13.004], [-3.436, -6.496, -12.989], [-3.434, -3.594, -12.967], [-5.982, -5.077, -12.958], [-5.137, -0.724, -11.612], [-5.093, -3.612, -11.537], [-2.604, -2.069, -11.537], [-2.56, -5.047, -11.537], [-5.164, -6.614, -11.509], [-2.563, -0.934, -9.612], [-1.261, -1.735, -9.498], [-5.103, -4.484, -9.509], [-6.352, -5.356, -9.526], [-3.862, -1.755, -9.494], [-3.853, -5.345, -9.499], [-5.113, -0.937, -9.5], [-2.551, -4.603, -9.49], [-1.284, -2.716, -8.311], [-2.552, -3.611, -8.321], [-5.108, -3.594, -8.294], [-6.377, -6.344, -8.313], [-3.824, -2.718, -8.304], [-3.844, -6.348, -8.313], [-5.115, -7.219, -8.302], [-2.553, -7.215, -8.31], [-2.555, -0.905, -7.027], [-5.11, -4.513, -7.013], [-2.553, -4.522, -7.021], [-1.279, -1.802, -7.019], [-3.835, -5.417, -7.022], [-6.383, -5.419, -7.023], [-3.83, -1.803, -7.017], [-5.11, -0.904, -7.013], [-5.111, -7.221, -5.748], [-5.11, -3.612, -5.746], [-2.555, -3.611, -5.75], [-3.833, -2.707, -5.743], [-3.834, -6.32, -5.746], [-2.555, -7.222, -5.748], [-1.277, -2.708, -5.746], [-6.387, -6.319, -5.743], [-3.831, -1.803, -4.467], [-1.275, -1.804, -4.469], [-2.552, -0.9, -4.472], [-3.832, -5.417, -4.468], [-5.108, -4.512, -4.469], [-2.554, -4.514, -4.473], [-6.385, -5.415, -4.466], [-5.108, -0.899, -4.472], [-6.387, -6.323, -3.194], [-3.832, -6.323, -3.194], [-3.832, -2.71, -3.194], [-1.278, -2.71, -3.194], [-5.11, -3.613, -3.194], [-2.555, -3.613, -3.194], [-2.555, 0.0, -3.194], [0.0, 0.0, -3.194], [-5.11, -4.517, -1.916], [-2.555, -4.517, -1.916], [-2.555, -0.903, -1.916], [-5.11, -0.903, -1.916], [-3.832, -1.807, -1.916], [-1.278, -1.807, -1.916], [-3.832, -5.42, -1.916], [-6.387, -5.42, -1.916], [-3.832, -2.71, -0.639], [-1.278, -2.71, -0.639], [-3.832, -6.323, -0.639], [-6.387, -6.323, -0.639], [-2.555, 0.0, -0.639], [0.0, 0.0, -0.639], [-2.555, -3.613, -0.639], [-5.11, -3.613, -0.639], [-2.555, -0.903, 0.639], [-5.11, -0.903, 0.639], [-2.555, -4.517, 0.639], [-5.11, -4.517, 0.639], [-3.832, -5.42, 0.639], [-6.387, -5.42, 0.639], [-1.278, -1.807, 0.639], [-3.832, -1.807, 0.639], [-3.832, -6.323, 1.916], [-6.387, -6.323, 1.916], [-1.278, -2.71, 1.916], [-3.832, -2.71, 1.916], [-2.555, -3.613, 1.916], [-5.11, -3.613, 1.916], [0.0, 0.0, 1.916], [-2.555, 0.0, 1.916], [-2.555, -4.517, 3.194], [-5.11, -4.517, 3.194], [-5.11, -0.903, 3.194], [-2.555, -0.903, 3.194], [-1.278, -1.807, 3.194], [-3.832, -1.807, 3.194], [-6.387, -5.42, 3.194], [-3.832, -5.42, 3.194], [-3.833, -6.322, 4.473], [-5.112, -7.226, 4.469], [-3.836, -2.707, 4.474], [-2.558, -3.61, 4.464], [-6.39, -6.322, 4.473], [-1.28, -2.706, 4.475], [-2.556, -7.223, 4.469], [-5.114, -3.612, 4.47], [-2.557, -0.896, 5.742], [-5.111, -4.516, 5.745], [-2.555, -4.508, 5.734], [-3.831, -5.413, 5.745], [-5.112, -0.903, 5.75], [-3.835, -1.798, 5.743], [-6.39, -5.414, 5.747], [-1.28, -1.797, 5.746], [-2.553, -7.22, 7.026], [-5.112, -7.208, 7.039], [-3.82, -6.344, 7.036], [-2.556, -3.592, 7.018], [-6.403, -6.343, 7.034], [-5.113, -3.609, 7.048], [-3.841, -2.716, 7.029], [-1.272, -2.714, 7.037], [-5.113, -4.602, 8.214], [-2.552, -0.934, 8.226], [-3.811, -5.342, 8.222], [-2.559, -4.484, 8.234], [-3.804, -1.751, 8.219], [-6.42, -5.355, 8.248], [-1.295, -1.735, 8.224], [-5.102, -0.931, 8.339], [-2.499, -6.611, 10.23], [-5.107, -5.052, 10.262], [-5.068, -2.066, 10.266], [-2.569, -3.616, 10.263], [-2.527, -0.722, 10.337], [-6.796, -5.075, 11.685], [-4.232, -3.591, 11.69], [-4.23, -6.498, 11.715], [-1.694, -2.186, 11.729], [-4.188, -0.717, 11.745], [-2.538, -6.493, 12.416], [-5.095, -5.051, 12.424], [-5.099, -2.178, 12.434], [-2.544, -3.614, 12.43], [-2.518, -0.719, 12.483], [-6.79, -5.059, 13.943], [-4.235, -3.611, 13.952], [-1.671, -2.17, 13.962], [-4.232, -0.718, 13.954], [-4.224, -6.494, 13.964], [-5.091, -5.053, 15.452], [-2.536, -3.61, 15.453], [-5.088, -2.164, 15.465], [-2.53, -0.719, 15.459], [-2.536, -6.498, 15.457], [-6.784, -5.054, 16.176], [-4.225, -3.609, 16.177], [-1.668, -2.164, 16.183], [-4.223, -0.722, 16.187], [-4.226, -6.502, 16.18], [-5.082, -5.048, 17.686], [-2.537, -3.604, 17.674], [-5.077, -2.168, 17.694], [-2.527, -0.722, 17.686], [-2.532, -6.506, 17.674]]}}], "notes_on_the_results": {"notes": ["the search could add or remove atoms at the chemical potentials given, as if from a reservoir, and the interface energy includes what that gained; had the two crystals been their only source, with pure elements left over, the same cells would give 5.56 J/m², or less if those elements reacted in turn"]}, "run_times": ["structure search with the learned potential PET-MAD (170 atoms): 1,161 s on 16 vCPUs (AMD EPYC).", "r²SCAN relaxation in our DFT code (170 atoms): 304 s on 16 vCPUs (AMD EPYC).", "r²SCAN single point in our DFT code (170 atoms): 336 s on 16 vCPUs (AMD EPYC)."]}